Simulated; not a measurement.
{"formula": "Co4AlS8", "space_group": "F-43m", "property": "magnetic moments under pressure", "method": {"name": "r²SCAN, from cells of slightly less and more volume with the shape and atoms relaxed, at 0 K", "program": "dft", "known_error": "In our tests of r²SCAN on three strongly magnetic metals, the net moment's fall with pressure was within 12% of the measured one in two of them, but three times too small in YFe₂, and in 29 crystals whose d ln m/d ln V was 1 or more, another meta-GGA found no magnetic order in half, and typically differed by a factor of two in the rest."}, "caution": "Some of these results are doubtful; see the notes after them.", "values": {"log_moment_slope_with_log_volume": 0.13, "hydrostatic_bulk_modulus_GPa": 85.8}, "structure": {"cell": {"a": 9.532}, "sites": [["Co", "16e", 0.3793, 0.3793, 0.3793], ["Al", "4a", 0, 0, 0], ["S", "16e", 0.1369, 0.1369, 0.1369], ["S", "16e", 0.6104, 0.6104, 0.6104]], "relaxed_in": "r²SCAN", "starting_structure": "a guess, made by putting other elements into a structure that a learned potential had relaxed, and scaling its cell"}, "ground_state": {"method": "r²SCAN", "program": "dft", "energy_above_hull_meV_per_atom": 59, "magnetic_order": "ferromagnetic"}, "notes_on_the_results": {"notes": ["With 2% less and more volume (steps of 0.02 in ln V), and the shape and atoms relaxed, in the same magnetic order, the pressure changes by +1.79 and −1.64 GPa, which is a bulk modulus of 85.8 GPa.", "The integral of the spin density's size, which is 0.08 μB per atom, changes by −0.21% when squeezed and by +0.31% when stretched, so d ln m/d ln V is 0.13. The net moment changes by −0.002 and +0.002 μB per formula unit.", "Its elastic constants give a hydrostatic bulk modulus of 90.7 GPa instead, so the modulus and any slopes are rough.", "The remaining notes are on the crystal's structure and ground state.", "DFT often gives a metal weak moments that the real one lacks, so this one's may not be real.", "The ground state's Fermi level lies less than 0.1 eV below a gap of about 0.9 eV, with 1 hole between them for every 13 atoms."]}, "run_times": {"this_property": ["r²SCAN relaxation in a fixed cell, 3 runs (13 atoms, 432 k-points, spin-polarised): from 12 s (2 steps) to 25 s (4 steps) on 16 vCPUs, summing to 54 s."]}}